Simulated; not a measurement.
{"formula": "LiBa2AgO4", "space_group": "P4/mmm", "property": "band gap", "method": {"name": "HSE06, without phonons or spin–orbit coupling, but for the values that name the coupling", "program": "dft", "known_error": "In our one test on a compound with trivalent Cu, Ag or Au, the mixed-valent AgO, HSE06's gap was a few tenths of an eV narrower than the measured one, though it often overstates other metals' gaps between d levels."}, "structure": {"cell": {"a": 5.87, "c": 3.711}, "sites": [["Li", "1a", 0, 0, 0], ["Ag", "1c", 0.5, 0.5, 0], ["Ba", "2e", 0, 0.5, 0.5], ["O", "4j", 0.2552, 0.2552, 0]], "relaxed_in": "r²SCAN", "starting_structure": "a calculated one, made by putting other elements into a structure from the Materials Project or the Crystallography Open Database and relaxing it with the learned potential PET-OMat"}, "values": {"band_gap_eV": 2.16, "gap_type": "direct", "valence_top_at": "M", "conduction_bottom_at": "M", "least_direct_gap_eV": 2.16, "band_gap_with_spin_orbit_eV": 2.17}, "ground_state": {"method": "r²SCAN", "program": "dft", "energy_above_hull_meV_per_atom": 30, "band_gap_eV": 0.96, "magnetic_order": "none"}, "notes_on_the_results": {"notes": ["The gap with spin–orbit coupling is HSE06's, plus the 0.01 eV that the coupling adds to the gap in r²SCAN on this structure.", "In hindsight, the test on AgO probably shows no error of HSE06's."]}, "run_times": {"this_property": ["HSE06 single point (8 atoms, 128 k-points): 12 s on 16 vCPUs (Intel Xeon).", "r²SCAN+SOC single point with band energies (8 atoms, 72 k-points, with a search for the band edges over many further k-points): 7 s on 16 vCPUs (Intel Xeon).", "Together these used 5.1 vCPU-minutes.", "Of these, the runs added for a study of the band edges with spin–orbit coupling (methods run: r²SCAN+SOC) used 1.9 vCPU-minutes.", "A calculation may also rest on runs that weren't added for it."]}}